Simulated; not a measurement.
{"formula": "CdCr2S4", "space_group": "Fd-3m", "property": "the elastic constants, and the bulk, shear and Young's moduli, in a hybrid", "method": {"name": "small strains in a hybrid, starting from the crystal as relaxed in HSEsol", "program": "dft", "run_in": "HSEsol", "as_run": ["The DFT code strained the relaxed crystal in HSEsol. Its stresses aren't corrected for its coarse k-mesh, since r²SCAN may not hold this insulator's state."], "in_general": "The crystal is strained slightly along each independent direction, in the hybrid that relaxed it and its own magnetic order. Each cell's atoms are relaxed on a coarse k-mesh, and r²SCAN's change of stress on a fine one corrects for that, except in a magnetic or correlated insulator, or where a strain nearly closes r²SCAN's gap. The moduli are Hill's means at 0 K. The DFT code relaxes the crystal and each strained cell's atoms, and gives the stresses. Our own scripts combine them and fit the constants."}, "caution": "Some of these results are doubtful; see the notes after them.", "values": {"bulk_modulus_in_GPa": 97, "shear_modulus_in_GPa": 37, "Young's_modulus_in_GPa": 98}, "structure": {"origin_choice": 2, "cell": {"a": 10.176}, "sites": [["Cd", "8a", 0.125, 0.125, 0.125], ["Cr", "16d", 0.5, 0.5, 0.5], ["S", "32e", 0.2653, 0.2653, 0.2653]], "relaxed_in": "HSEsol", "starting_structure": "a measured one from the Crystallography Open Database"}, "notes_on_the_results": {"notes": ["The DFT code strained the relaxed crystal in HSEsol. Its stresses aren't corrected for its coarse k-mesh, since r²SCAN may not hold this insulator's state.", "Elastic constants in GPa (atoms relaxed under strains of about 1%): C₁₁ = 130, C₁₂ = 80.3, C₄₄ = 48.5.", "A polycrystal, by Hill's mean: bulk modulus 96.8 GPa, shear modulus 37.0 GPa, Young's modulus 98.5 GPa, Poisson's ratio 0.33."]}, "run_times": {"this_calculation": ["HSEsol relaxation in a fixed cell for the elastic constants, 3 runs (14 atoms, 3×3×3 k-mesh, spin-polarised): from 92 s (3 steps) to 3.5 min (5 steps) on 16 vCPUs, summing to 8.2 min."]}}